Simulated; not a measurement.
{"formula": "EuAl2Cl8", "space_group": "P2/c", "property": "magnetic ordering temperature, exchange couplings and magnons", "method": {"name": "r²SCAN+U (U = 5.4 eV on Eu) linear response, with a classical Monte Carlo", "program": "The DFT code and UppASD 6.0.2", "known_error": "In our tests its ordering temperature was within a fifth of the measured one for two antiferromagnetic insulators of Eu, but up to nearly twice it for two ferromagnetic ones and for MnF₂, and 14 to 41% too low for 9 of 12 insulators of 3d elements."}, "notes": ["These values belong to the calculated collinear order, which may well not be the real one, and another order would have others.", "The spins are turned slightly, with all the electrons free to relax, and the energy is mapped on E = −Σ J e·e over pairs of unit vectors, so a positive J favours parallel spins.", "The response is on a k-mesh of 36 points, with 232 empty bands and a smearing of 0.05 eV.", "The remaining notes are on the crystal's structure and ground state.", "r²SCAN can make the volume of a compound of divalent Eu 5% too small.", "r²SCAN puts europium's filled 4f states too high, so the real gap may be much wider than r²SCAN's.", "r²SCAN+rVV10 can choose the wrong magnetic order, or give one to a crystal that really has none."], "caution": "Some of these results are doubtful; see the notes after them.", "values": {"curie_temperature_K": null}, "structure": {"cell": {"a": 6.687, "b": 6.927, "c": 12.783, "beta": 92.29}, "sites": [["Eu", "2e", 0, 0.1696, 0.25], ["Al", "4g", 0.1807, 0.2559, 0.9137], ["Cl", "4g", 0.1242, 0.1697, 0.6185], ["Cl", "4g", 0.2645, 0.4924, 0.3278], ["Cl", "4g", 0.2329, 0.327, 0.076], ["Cl", "4g", 0.351, 0.0086, 0.8676]], "relaxed_in": "r²SCAN+rVV10", "starting_structure": "a calculated one from the Materials Project"}, "ground_state": {"method": "r²SCAN+rVV10", "program": "dft", "energy_above_hull_meV_per_atom": 0, "magnetic_order": "ferromagnetic", "kind_of_order_is_decided_in_this_method": false}, "notes_on_the_results": {"notes": ["In this calculation it is an insulator. Its spins are Eu 6.98 μB, with what they induce around them.", "No coupling reaches 0.01 meV, so its spins are as good as free, and there are no values.", "In our tests this response put near neighbours' couplings up to about 4 meV too far in favour of the order that it started from. With couplings as weak as these, that can decide whether the order is stable, and raise its temperature and its magnons' energies and speeds.", "The remaining notes are on the crystal's structure and ground state.", "The magnetic order is undecided, since the lowest states are too close to rank with confidence.", "The gap depends on the order: in r²SCAN+rVV10 and on the same k-points, another state, with opposed spins and no net moment, has a gap that is 0.10 eV wider."]}, "run_times": {"this_property": ["r²SCAN+U single point (22 atoms, 36 k-points, spin-polarised, light settings): 15 s on 16 vCPUs (AMD EPYC).", "r²SCAN+U single point with exchange couplings (22 atoms, 36 k-points, spin-polarised): 3.3 min on 16 vCPUs (AMD EPYC).", "Together these used 57 vCPU-minutes."]}}